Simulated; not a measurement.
{"formula": "Sr3BiP", "space_group": "Pnma", "property": "lattice thermal conductivity", "of": {"temperature_K": 300}, "method": {"name": "the phonons' Boltzmann equation with three-phonon, four-phonon and isotope scattering, and wave-like tunnelling between branches, on forces from r²SCAN+rVV10", "program": "The DFT code, phono3py 4.13 and FourPhonon 1.3, with our own scripts for the force constants", "known_error": "In our test of r²SCAN near 300 K on 44 crystals that are bonded in three dimensions, it lay typically 13% above single crystals' measured values and 50% above polycrystals', and one in ten was off by a factor of 2."}, "notes": ["The crystal is taken as perfectly ordered, and any mixing of its elements on one kind of site, as in a solid solution, would usually lower the conductivity, and greatly if their masses differ widely.", "The conductivity is a mean over directions, for the perfect lattice as it is at 0 K, whether or not that survives to this temperature.", "The force constants were fitted to the forces in 70 randomly displaced supercells, with Born charges found by perturbation theory with r²SCAN.", "The strongest bonds set the cubic forces' share, which says little of a loosely held atom.", "The carriers' medians are weighted by the heat that each mode carries, and that of the free path needn't be the product of the other two. These medians follow whichever modes still carry the heat, so more scattering can raise them.", "Branches are counted from the lowest at each wavevector.", "The phonons' mesh has 315 wavevectors, and a listed mode's share of the heat is that of all its equivalent wavevectors together. The modes nearest Γ also stand for the longer waves that the mesh misses, so their shares, and those of the lowest frequencies, depend on the mesh.", "Tunnelling between branches is in the conductivity, and is left out of the shares of the heat and of the medians.", "An element's sites are numbered in the order in which the structure lists them.", "Wavevectors q are in the reciprocal axes of the conventional cell.", "The vibrations are calculated without spin–orbit coupling, which can shift them with such heavy atoms.", "The remaining notes are on the crystal's structure and ground state.", "Without spin–orbit coupling, the gap in r²SCAN+rVV10 of a compound of Pb, Bi or Po can be far wider than the real one, as it is in PbTe and Bi₂Te₃.", "With spin–orbit coupling a gap in r²SCAN+rVV10 is usually too narrow, so it needn't be nearer the real one than the gap without."], "values": {"conductivity_W_per_m_K": 0.84, "conductivity_by_axis_W_per_m_K": {"a": 0.84, "b": 0.93, "c": 0.75}, "isotopically_pure_conductivity_W_per_m_K": 0.85, "conductivity_in_100_nm_grains_W_per_m_K": 0.7, "conductivity_by_axis_within_one_100_nm_grain_W_per_m_K": {"a": 0.67, "b": 0.81, "c": 0.61}, "frequency_below_which_heat_is_carried_in_100_nm_grains_cm-1": {"50%": 59, "90%": 153}, "percent_of_heat_by_the_lowest_three_branches_in_100_nm_grains": 38, "lattice_thermal_diffusivity_mm2_per_s": 0.78, "isochoric_heat_capacity_MJ_per_m3_K": 1.08, "heat_carriers": {"median_free_path_nm": 5.1, "median_speed_km_per_s": 1.4, "median_lifetime_ps": 4.9, "percent_of_heat_capacity_that_carries_half_the_heat": 2.4}, "frequency_below_which_heat_is_carried_cm-1": {"50%": 34, "90%": 149}, "percent_of_heat_by_frequency_cm-1": {"0 to 20": 24, "20 to 40": 29, "40 to 60": 7, "60 to 80": 4, "80 to 100": 9, "100 to 120": 8, "120 to 140": 5, "140 to 160": 9, "160 to 180": 2, "over 180": 4}, "percent_of_heat_by_branch": {"1": 16, "2": 15, "3": 19, "4": 1, "5": 1, "6": 1, "7 to 60": 48}, "modes_that_carry_the_most_heat": [{"branch": 3, "at": "q = (1/7, 0, 0)", "equivalent_wavevectors": 2, "frequency_cm-1": 20, "speed_km_per_s": 3.2, "lifetime_ps": 41, "percent_of_heat": 4.0}, {"branch": 3, "at": "q = (0, 0, 1/9)", "equivalent_wavevectors": 2, "frequency_cm-1": 15, "speed_km_per_s": 3.1, "lifetime_ps": 57, "percent_of_heat": 3.9}, {"branch": 3, "at": "q = (1/7, 0, 1/9)", "equivalent_wavevectors": 4, "frequency_cm-1": 26, "speed_km_per_s": 3.0, "lifetime_ps": 21, "percent_of_heat": 2.9}, {"branch": 3, "at": "q = (0, 1/5, 0)", "equivalent_wavevectors": 2, "frequency_cm-1": 20, "speed_km_per_s": 3.1, "lifetime_ps": 21, "percent_of_heat": 2.0}, {"branch": 3, "at": "q = (1/7, 1/5, 0)", "equivalent_wavevectors": 4, "frequency_cm-1": 28, "speed_km_per_s": 2.9, "lifetime_ps": 14, "percent_of_heat": 1.9}, {"branch": 1, "at": "q = (1/7, 0, 1/9)", "equivalent_wavevectors": 4, "frequency_cm-1": 12, "speed_km_per_s": 1.7, "lifetime_ps": 43, "percent_of_heat": 1.8}, {"branch": 1, "at": "q = (1/7, 1/5, 1/9)", "equivalent_wavevectors": 8, "frequency_cm-1": 17, "speed_km_per_s": 1.6, "lifetime_ps": 23, "percent_of_heat": 1.7}, {"branch": 3, "at": "q = (0, 1/5, 1/9)", "equivalent_wavevectors": 4, "frequency_cm-1": 25, "speed_km_per_s": 2.9, "lifetime_ps": 12, "percent_of_heat": 1.6}], "heat_capacity_weighted_anharmonic_linewidth_percent_of_frequency": 2.5, "cubic_forces_at_classical_thermal_displacements_percent_of_harmonic": 20, "four_phonon_percent_of_heat_carrying_phonons_scattering": 14, "tunnelling_percent_of_conductivity": 14}, "structure": {"cell": {"a": 8.311, "b": 11.267, "c": 7.872}, "sites": [["Sr", "4c", 0.043, 0.25, 0.1076], ["Sr", "8d", 0.1959, 0.0546, 0.6923], ["Bi", "4c", 0.4317, 0.25, 0.9802], ["P", "4a", 0, 0, 0]], "relaxed_in": "r²SCAN+rVV10", "starting_structure": "a guess, made by putting other elements into another crystal's structure, and relaxing or resizing it with learned potentials"}, "ground_state": {"method": "r²SCAN+rVV10", "program": "dft", "energy_above_hull_meV_per_atom": 0, "magnetic_order": "none"}, "notes_on_the_results": {"notes": ["The conductivity would be 16% higher without four-phonon scattering, and unchanged in the relaxation-time approximation.", "Our own correction for the longest sound waves, which phono3py's mesh samples poorly, gives 11% of the conductivity.", "The grains' walls are taken to scatter every phonon. The conductivity in grains includes 0.12 W/(m K) of tunnelling, which was calculated again with the walls' scattering added to the modes' widths. The values by axis within one grain include tunnelling.", "Tunnelling isn't calculated again for the mean values without four-phonon scattering and with one isotope of each element, but is held at 0.12 W/(m K).", "By the fitted force constants, the lowest optical mode at Γ is 30 cm⁻¹, with 51% of its kinetic energy on Bi and 47% on Sr (46% on Sr2); and the lowest mode of the waves that double the cell, at q = (0, 1/2, 1/2), is 23 cm⁻¹, with 49% of its kinetic energy on Bi and 49% on Sr (33% on Sr1 and 16% on Sr2). Under 40 cm⁻¹ the fit can be off by tens of cm⁻¹, and can hide a weak instability. A mode can be low because its atoms are heavy, so these shares needn't show which atom is held most loosely.", "A separate calculation of its harmonic spectrum, by frozen waves, found no imaginary mode at its own wavevectors."]}, "run_times": {"this_property": ["Drawing of randomly displaced supercells: 2 s on 4 vCPUs (AMD EPYC).", "r²SCAN+rVV10 single point, 74 runs: from 9 s (60 atoms, 4 k-points) to 77 s (100 atoms, 2×2×2 k-mesh) on 16 vCPUs, summing to 36 min.", "r²SCAN DFPT permittivity and Born charges with their ground state (20 atoms, 36 k-points, 144-point k-mesh for the density and further k-points of its own for the field's response): 2.8 min on 16 vCPUs (AMD EPYC).", "phono3py and FourPhonon, phonon Boltzmann transport with three-phonon scattering and randomly sampled four-phonon processes, after a fit of force constants to given forces (20 atoms, 315 three-phonon q-points): 4.8 min on 16 vCPUs (AMD EPYC).", "Together these used 12 vCPU-hours."]}}